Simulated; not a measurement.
{"formula": "Sc3PTe2", "space_group": "C2/c", "property": "band gap", "method": {"name": "HSE06, without phonons or spin–orbit coupling", "program": "dft", "known_error": "In our tests HSE06 closed several narrow gaps, of up to 0.3 eV, and an optical one of 0.75 eV. A zero can also be false where the real crystal has a lower symmetry."}, "notes": ["The calculation keeps the crystal's symmetry, so it could miss a gap that needs orbitals or charges to order, or atoms to pair."], "values": {"band_gap_eV": 0.0, "band_gap_with_spin_orbit_eV": null}, "structure": {"cell": {"a": 7.109, "b": 12.028, "c": 6.916, "beta": 109.91}, "sites": [["Sc", "4c", 0.25, 0.25, 0], ["Sc", "8f", 0.1994, 0.0692, 0.4948], ["P", "4e", 0, 0.9095, 0.25], ["Te", "4e", 0, 0.2606, 0.25], ["Te", "4e", 0, 0.5795, 0.25]], "relaxed_in": "r²SCAN", "starting_structure": "a calculated one from the Alexandria database"}, "ground_state": {"method": "r²SCAN", "program": "dft", "energy_above_hull_meV_per_atom": 71, "band_gap_eV": 0.0, "band_gap_with_spin_orbit_eV": 0.0, "magnetic_order": "none"}, "notes_on_the_results": {"notes": ["HSE06 with spin–orbit coupling wasn't run, since so plain a metal would have no gap with it either.", "The remaining notes are on the crystal's structure and ground state.", "Another structure of this formula, one from Alexandria in space group C2/m, lies 35 meV per atom below the crystal."]}, "run_times": {"this_property": ["HSE06 single point with band energies (12 atoms, 4×4×4 k-mesh, bands at 7 k-points): 85 s on 16 vCPUs (Intel Xeon)."]}}